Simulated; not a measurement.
{"formula": "Ga7AlAs8", "space_group": "F-43m", "property": "a dopant's or impurity's charge states, levels and formation energy", "of": {"defect": "Zn on Ga's site", "site": ["Ga", "24g", 0.0002, 0.25, 0.25]}, "series": ["Guests on Ga's site in Ga7AlAs8 (F-43m)", "Zn on Ga's site in different crystals"], "results": {"r²SCAN": {"method": {"name": "r²SCAN supercell at one k-point, searched from several starting structures in PBEsol, corrected for its size, and set against HSE06's band edges, with the energies of the states that are stable or nearly so from a larger supercell of 128 atoms at four k-points", "program": "VASP 6.6.1 for the supercells and the alignment of the band edges, and our DFT code for the host's permittivities, gap in HSE06 and competing phases, with our own scripts for the search, the relaxations and the size correction", "known_error": "As it's run here, 23 levels of single acceptors were 0.20 eV from measured ones on average, or 48% of their mean depth, and mostly too deep. It gave no value for 1 more, which may be the harder ones. The tests of the method as it's run here weren't blind: the calculation, and our rules for which values count, were refined after results on those cases had been seen, though nothing was fitted to them. With earlier builds and no larger supercell, a blind test missed our pass mark on 15 acceptors, whose depths were 0.20 eV from measured ones on average (75% of the mean depth), and mostly too large. Formation energies were checked only for 8 interstitial 3d metals in Si, and were 0.43 eV (16%) from measured ones on average, and mostly too low.", "formation_energies": "They are VASP's, all lowered by 0.01 eV, which is our DFT code's difference from it on single points at a charge of −1, each with its own elements. That is because VASP's PAW files here are lighter."}, "values": {"host_band_gap_in_HSE06_eV": 1.48, "stable_charges": [0, -1], "transition_levels": [{"charges": "0/-1", "rests_on": "a hydrogen-like model with r²SCAN's band mass", "above_valence_band_eV": 0.04, "below_conduction_band_eV": 1.45, "kind": "shallow acceptor"}], "formation_energy_with_fermi_level_at_valence_band_top_eV": {"0": 0.56, "-1": 0.6}, "formation_energy_with_fermi_level_in_mid_gap_eV": -0.14, "growth_for_these_energies": {"favours_the_defect": "most", "chemical_potentials_from_elements_at_0_K_eV": {"Zn": -0.22, "Ga": -0.68}, "in_equilibrium_with": ["solid Zn₃As₂ from the Materials Project", "solid ZnAs₂ from the Materials Project", "solid GaAs from the Materials Project"]}}, "bader_charges": {"method": "Bader's partition of r²SCAN's density in our DFT code, on VASP's structures and spins, in units of e. They are usually much smaller than formal charges.", "by_the_cell's_charge": {"−1": {"guest": 0.58, "atom_that_it_replaces": 0.77, "nearest_neighbours": [{"element": "As", "count": 4, "mean_charge": -0.96, "in_the_perfect_crystal": -0.94}]}}}, "second_code": {"method": "Our DFT code repeated the stable states in r²SCAN as single points on VASP's structures and spins, with its own PAW files and its own energies of the elements. It then searched each for a lower electronic state, with the spin free and the atoms held. The structures, the band edges, any change in a larger supercell and any hydrogen-like estimate are taken from the first calculation, so those aren't checked.", "formation_energy_from_the_elements_in_mid_gap": {"VASP_eV": 0.33, "dft_eV": 0.32, "difference_as_percent": -2.7}, "search_by_charge": {"−1": "It found no state more than 0.05 eV lower."}}}, "HSE06": {"method": {"name": "HSE06 supercell at one k-point, with the atoms relaxed from where r²SCAN left them after a search in PBEsol, and corrected for its size, with r²SCAN's changes of energy in a larger supercell of 128 atoms at four k-points", "program": "Our DFT code, after the semilocal runs in VASP 6.6.1, with our own scripts for the search, the relaxations and the size correction", "known_error": "As it's run here, 22 levels of single acceptors were 0.12 eV from measured ones on average, or 29% of their mean depth. It gave no value for 2 more, which may be the harder ones. The tests of the method as it's run here weren't blind: the calculation, and our rules for which values count, were refined after results on those cases had been seen, though nothing was fitted to them."}, "values": {"host_band_gap_eV": 1.48, "stable_charges": [0, -1], "transition_levels": [{"charges": "0/-1", "rests_on": "a hydrogen-like model with r²SCAN's band mass", "above_valence_band_eV": 0.04, "below_conduction_band_eV": 1.45, "kind": "shallow acceptor"}]}}, "DD-RSH-CAM": {"method": {"name": "DD-RSH-CAM supercell at one k-point, with the atoms relaxed from where r²SCAN left them after a search in PBEsol, and corrected for its size, with r²SCAN's changes of energy in a larger supercell of 128 atoms at four k-points", "program": "Our DFT code, after the semilocal runs in VASP 6.6.1, with our own scripts for the search, the relaxations and the size correction", "known_error": "As it's run here, 20 levels of single acceptors were 0.53 eV from measured ones on average, or 122% of their mean depth, and mostly too deep. We count that as a miss. It gave no value for 4 more, which may be the harder ones. The tests of the method as it's run here weren't blind: the calculation, and our rules for which values count, were refined after results on those cases had been seen, though nothing was fitted to them."}, "values": {"host_band_gap_eV": 1.71, "stable_charges": [0, -1], "transition_levels": [{"charges": "0/-1", "rests_on": "a hydrogen-like model with r²SCAN's band mass", "above_valence_band_eV": 0.04, "below_conduction_band_eV": 1.67, "kind": "shallow acceptor"}]}}}, "agreement": "The functionals r²SCAN, HSE06 and DD-RSH-CAM agree that this defect can turn negative (an acceptor level), and that it is stable at a charge of 0 and −1. A level counts here however deep it is, and needn't dope the crystal. The one level that can be compared is (0/−1): r²SCAN, HSE06 and DD-RSH-CAM make it shallow by the same hydrogen-like model, and differ by 1% of the gap. These results aren't independent: the hybrids start from r²SCAN's structures and spins, or from each other's, and try no other charge, and r²SCAN takes HSE06's band edges.", "formation_energy_from_the_elements_in_mid_gap": {"about": "The guest comes from its element at 0 K, and any atom that it replaces returns to its own, so no compound limits their chemical potentials. The Fermi level is in the middle of HSE06's gap, and each method has its own lowest charge there. The elements have r²SCAN's structures and magnetic orders in each method, but for weak moments and moves worth under 0.05 eV, and any change that r²SCAN found in a larger supercell is added in each. Unless it's noted otherwise, the r²SCAN and rev-vdW-DF2 values are VASP's, shifted by our DFT code's difference from it on single points in r²SCAN. The HSE06 value comes from the same code and supercells as its levels, with no dispersion forces. The rev-vdW-DF2 value comes from single points in VASP on r²SCAN's structures and spins, at each charge within 0.5 eV of the lowest in r²SCAN. HSE06's and rev-vdW-DF2's formation energies haven't been checked against measurements.", "r²SCAN": {"program": "VASP, shifted towards our DFT code", "charge": -1, "energy_eV": 0.32}, "HSE06": {"program": "our DFT code", "charge": -1, "energy_eV": 0.38, "by_charge_with_fermi_level_at_valence_band_top_eV": {"−1": 1.13}}, "rev-vdW-DF2": {"program": "VASP, shifted towards our DFT code", "charge": -1, "energy_eV": 0.28}, "agreement": {"on_the_sign": "they agree", "spread_eV": 0.1, "spread_as_percent_of_the_mean_size": 31}}, "explaining_quantities": {"about": "These are for the first supercell, and the charges that came out stable, except those whose energy is only an estimate. Each functional relaxes from the last one's structure, and stops once it's predicted to gain under 8 meV more (16 in r²SCAN, after its first step), so distances may be a few hundredths of an Å off its own minimum, or still the last one's. One k-point can split bonds that should be equal, by as much as 6% for a soft centre in a narrow gap, and so a splitting of that size doesn't show a real distortion. A guest's move off its site may be false too. Orbitals are Kohn–Sham ones at the supercell's one k-point, which misses the band edges, and count from that functional's own valence-band top with no correction for the cell's charge, so they aren't transition levels. The nearest atoms needn't all be bonded.", "host_band_edges_on_r²SCAN's_structure_with_the_mean_potentials_aligned": {"r²SCAN": {"valence_band_top_eV": 0.0, "conduction_band_bottom_eV": 1.06}, "HSE06": {"valence_band_top_eV": -0.17, "conduction_band_bottom_eV": 1.31}}, "host_static_permittivity_in_r²SCAN_principal_values": [13.1, 13.1, 13.1], "r²SCAN": {"moments_and_shares": "within VASP's atomic spheres", "nearest_atoms_of_the_replaced_atom_Å": {"As": [2.45, 2.46, 2.46, 2.46]}, "by_charge": {"-1": {"no_atom_moved_in_this_functional": true, "nearest_atoms_Å": {"As": [2.42, 2.42, 2.42, 2.43]}, "guest_off_its_site_Å": 0.01, "largest_move_of_a_host_atom_Å": 0.04, "the_cell's_moment_μB": 0, "highest_filled_orbital": {"eV": -0.09, "percent_on_the_guest": 3}, "lowest_empty_orbital": {"eV": 1.63, "percent_on_the_guest": 1}}}}, "HSE06": {"moments_and_shares": "Hirshfeld's and Voronoi's, in our DFT code", "nearest_atoms_of_the_replaced_atom_Å": {"As": [2.45, 2.46, 2.46, 2.46]}, "by_charge": {"-1": {"nearest_atoms_Å": {"As": [2.44, 2.45, 2.45, 2.45]}, "guest_off_its_site_Å": 0.01, "largest_move_of_a_host_atom_Å": 0.04, "the_cell's_moment_μB": 0, "highest_filled_orbital": {"eV": -0.12, "percent_on_the_guest": 2}, "lowest_empty_orbital": {"eV": 2.04, "percent_on_the_guest": 1}}}}, "DD-RSH-CAM": {"moments_and_shares": "Hirshfeld's and Voronoi's, in our DFT code", "nearest_atoms_of_the_replaced_atom_Å": {"As": [2.46, 2.46, 2.46, 2.46]}, "by_charge": {"-1": {"nearest_atoms_Å": {"As": [2.45, 2.46, 2.45, 2.46]}, "guest_off_its_site_Å": 0.01, "largest_move_of_a_host_atom_Å": 0.04, "the_cell's_moment_μB": 0, "highest_filled_orbital": {"eV": -0.12, "percent_on_the_guest": 2}, "lowest_empty_orbital": {"eV": 2.16, "percent_on_the_guest": 1}}}}}, "structure": {"host": {"relaxed_in": "r²SCAN", "relaxed_by": "our DFT code", "cell": {"a": 11.34}, "sites": [["Ga", "4a", 0, 0, 0], ["Ga", "24g", 0.0002, 0.25, 0.25], ["Al", "4b", 0.5, 0.5, 0.5], ["As", "16e", 0.3751, 0.3751, 0.3751], ["As", "16e", 0.875, 0.875, 0.875]], "starting_structure": "an ordered model of a disordered alloy, made by putting other elements into a structure from the Materials Project or the Crystallography Open Database and relaxing it with the learned potential PET-OMat"}, "defect_in_r²SCAN": {"supercell_vectors_Å": [[0.0, 11.34, 0.0], [-11.34, 0.0, 0.0], [0.0, 0.0, 11.34]], "the_16_nearest_atoms_from_the_guest_by_charge_Å": {"-1": [["As", 1.39, 1.4, -1.41], ["As", 1.39, -1.41, 1.4], ["As", -1.4, 1.41, 1.38], ["As", -1.4, -1.39, -1.41], ["Ga", 2.82, -0.02, 2.81], ["Ga", 2.81, 2.82, -0.03], ["Ga", -2.82, -2.81, -0.04], ["Ga", 2.82, -2.82, 0.01], ["Ga", -2.83, 0.04, 2.81], ["Ga", 2.81, 0.03, -2.83], ["Al", 0.01, 2.82, -2.82], ["Al", 0.01, -2.83, 2.82], ["Ga", -0.03, 2.83, 2.82], ["Ga", -0.03, -2.82, -2.83], ["Ga", -2.83, 2.83, 0.02], ["Ga", -2.83, -0.02, -2.84]]}}}, "notes": {"on all the methods": ["Charges from +1 to −1 were calculated, in a supercell of 64 atoms whose images lie 11.3 Å apart. There, at one mean-value k-point, away from Γ, VASP relaxed 23 defect structures with PBEsol, and then, with r²SCAN, the best at each charge that the defect held. A relaxation stops, often at its first step in the second functional, once it is predicted to gain under 4 meV more in the first or 8 meV in the second (16 after its first step), and that gain is counted. One that runs out of steps may have up to 50 meV left. The size correction (after Kumagai and Oba) uses a static permittivity of 13.1. Of the structures in PBEsol, 4 began from random distortions on the reported site, at a charge of −1. Where PBEsol left other forms near the best there, the lowest few were relaxed in r²SCAN too. That stage found no clearly lower state that is counted. Each of two sites of Ga had its own search through the charges. The numbers here are for the site Ga2, on which the defect costs least in r²SCAN, to within 0.05 eV, at a charge of −1.", "The levels on the other site are only for information, and are from r²SCAN's energies in the first supercell, counted from HSE06's valence-band top. On Ga1 it costs as much in mid-gap, and has (0/−1) shallow, about 0.036 eV from the valence-band top by a hydrogen-like model.", "Only the nearest neighbours are listed, so longer bonds may be left out.", "An element's sites are numbered in the order in which the structure lists them.", "Every value leaves out spin–orbit coupling, which in r²SCAN narrows the host's gap by 0.10 eV (10%).", "The host was relaxed with its symmetry kept. On a coarser k-mesh that both codes took, VASP's gap with the supercell's PAW files differs from our DFT code's in HSE06 by −0.015 eV (−1.0%), and in DD-RSH-CAM by −0.066 eV (−3.8%). The conduction-band bottom is set by our DFT code's gap, so depths below it from VASP's cells would change by as much against VASP's own.", "DD-RSH-CAM's share of exact exchange comes from the electronic permittivity in r²SCAN, and wasn't made self-consistent. Fitted to the screening in the random-phase approximation on r²SCAN's bands, its inverse range is 1.20 Å⁻¹.", "The search can still miss a lower structure. In 91 settled defects of a random sample, twelve further random starting structures at each charge that they held lowered the least energy at some Fermi level by over 0.1 eV in 11, in r²SCAN's first supercell. The median of those falls was 0.4 eV (17% of the gap), and the largest 1.9 eV. Counting unstable charges too, 27 of 424 states fell by over 0.1 eV. This record's values include no such further random structures.", "To scale any error here, 0.1 eV is 6.7% of this crystal's gap in HSE06. The tests and other runs of ours that the methods' notes cite mostly used earlier builds of the programs."], "on r²SCAN": ["Aligned by the mean electrostatic potential, HSE06's valence-band top lies 0.17 eV below r²SCAN's, and its conduction-band bottom 0.25 eV above r²SCAN's, whose gap is 1.06 eV with the supercell's settings. Unless it is said below, a deep level stays put while those edges move, so its depth changes by that edge's shift.", "With r²SCAN, VASP also relaxed the states that are stable or nearly so in a larger supercell, of 128 atoms whose images lie 16.0 Å apart, and corrected them likewise. That changed their energies by 0.00 eV at −1. In that cell they and the perfect crystal were last relaxed with four k-points in place of one, which by itself changed their energies by up to 0.01 eV. The results include those changes, while the structures are the first cell's. Any other charge takes the change of the nearest one that was repeated. Counting from the valence-band top, the first cell alone gave (0/−1) shallow, about 0.036 eV from the valence-band top by a hydrogen-like model.", "The level (0/−1) is shallow: no deeper state of its hole was found by a search that began in PBEsol, and a hydrogen-like model with a calculated band mass of 0.45 free-electron masses binds it by roughly 0.036 eV.", "At a charge of −1, it has 4 As at 2.42 Å, where Ga had 4 As at 2.46 Å.", "These energies put the crystal 2 meV per atom above its competing phases of other formulas, which is within the functional's error, so it is taken as level with them, which narrows the chemical potentials' range or fixes them.", "With the Fermi level less than 0.88 eV below the conduction-band bottom its energy is below zero, so it would form until it had pushed the Fermi level back.", "The chemical potentials rest on energies at 0 K in r²SCAN, by our DFT code, of the elements, the host and any competing phases, each relaxed within its symmetry and searched for lower magnetic states in small cells. Those phases were picked from lists of known and predicted crystals by earlier calculations and learned potentials' estimates, so one may have been missed. Unmeasured cells that seem to be only the host with a little of the guest weren't counted."], "on HSE06": ["Our DFT code then relaxed the perfect cell and two of the defect's structures in HSE06, on the same lattice. The perfect cell's atoms hardly moved. The valence-band top and the gap of 1.48 eV are HSE06's by our DFT code for the crystal's own cell, whose atoms were relaxed likewise, but on a k-mesh and with its symmetry kept. That hardly changed the gap.", "At each structure's end our DFT code searched for a lower electronic state, with the net spin free. The atoms were held in that search, so it can miss a state that is lower only once they have moved. For the states that count it found none more than 0.03 eV lower.", "With r²SCAN, VASP also relaxed the states that are stable or nearly so in a larger supercell, of 128 atoms whose images lie 16.0 Å apart, and corrected them likewise. That changed their energies by 0.00 eV at −1. In that cell they and the perfect crystal were last relaxed with four k-points in place of one, which by itself changed their energies by up to 0.01 eV. HSE06 wasn't run in that cell, and its energies at those charges are given the same changes. Any other charge takes the change of the nearest one that was repeated.", "As the Fermi level rises through the gap, the defect's charge goes from 0 to −1. (0/−1) is shallow: no deeper state of its hole was found, and a hydrogen-like model with a calculated band mass of 0.45 free-electron masses binds it by roughly 0.036 eV. No positive state was found to be stable in the gap.", "Counting from the valence-band top, the study from r²SCAN's energies, in the same gap, has (0/−1) shallow, about 0.036 eV from the valence-band top by a hydrogen-like model.", "At a charge of −1, it has 4 As at 2.45 Å, where Ga had 4 As at 2.46 Å.", "In HSE06 some of the charge is in a band at a charge of 0, so that state is left out.", "The defect's own relaxation in HSE06 gained 0.01 eV at −1.", "These further numbers aren't settled. A state at a charge of 0 isn't counted, since some of the charge is in a band. If it is counted, then by HSE06's own states, at 0 and −1, (0/−1) lies 0.07 eV above the valence-band top. The energy of so spread a hole depends on the cell. At its one k-point, the perfect crystal's highest filled level lies 0.22 eV below the valence-band top, and the hole gains up to 0.09 eV by exchange with itself.", "A shallow level's depth isn't the hybrid's own, since the model takes the mass and permittivity that the study in r²SCAN used."], "on DD-RSH-CAM": ["Our DFT code then relaxed the perfect cell and two of the defect's structures in DD-RSH-CAM, on the same lattice. The perfect cell's atoms moved by up to 0.01 Å, which gained 0.00 eV, and the defect's structures were given the same moves beforehand. The valence-band top and the gap of 1.71 eV are DD-RSH-CAM's by our DFT code for the crystal's own cell, whose atoms were relaxed likewise, but on a k-mesh and with its symmetry kept. That hardly changed the gap. DD-RSH-CAM's share of exact exchange falls from 100% at short range to 9% at long range, which is the inverse of the crystal's electronic permittivity, and is half way between at 0.4 Å.", "At each structure's end our DFT code searched for a lower electronic state, with the net spin free. The atoms were held in that search, so it can miss a state that is lower only once they have moved. For the states that count it found none more than 0.03 eV lower.", "With r²SCAN, VASP also relaxed the states that are stable or nearly so in a larger supercell, of 128 atoms whose images lie 16.0 Å apart, and corrected them likewise. That changed their energies by 0.00 eV at −1. In that cell they and the perfect crystal were last relaxed with four k-points in place of one, which by itself changed their energies by up to 0.01 eV. DD-RSH-CAM wasn't run in that cell, and its energies at those charges are given the same changes. Any other charge takes the change of the nearest one that was repeated.", "As the Fermi level rises through the gap, the defect's charge goes from 0 to −1. (0/−1) is shallow: no deeper state of its hole was found, and a hydrogen-like model with a calculated band mass of 0.45 free-electron masses binds it by roughly 0.036 eV. No positive state was found to be stable in the gap.", "Counting from the valence-band top, the study from r²SCAN's energies, in HSE06's gap of 1.5 eV, has (0/−1) shallow, about 0.036 eV from the valence-band top by a hydrogen-like model.", "At a charge of −1, it has 4 As at 2.46 Å, where Ga had 4 As at 2.46 Å.", "In DD-RSH-CAM some of the charge is in a band at a charge of 0, so that state is left out.", "The defect's own relaxation in DD-RSH-CAM gained 0.02 eV at −1.", "These further numbers aren't settled. A state at a charge of 0 isn't counted, since some of the charge is in a band. If it is counted, then by DD-RSH-CAM's own states, at 0 and −1, (0/−1) lies 0.14 eV above the valence-band top. The energy of so spread a hole depends on the cell. At its one k-point, the perfect crystal's highest filled level lies 0.22 eV below the valence-band top, and the hole gains up to 0.15 eV by exchange with itself.", "A shallow level's depth isn't the hybrid's own, since the model takes the mass and permittivity that the study in r²SCAN used."]}, "run_times": ["HSE06 single point, with a search for lower states, in our DFT code (64 atoms): 180 s on 8 vCPUs (AMD EPYC).", "HSE06 relaxation, with a search for lower states, in our DFT code, 3 runs (64 atoms): 117 to 802 s each on 8 vCPUs (AMD EPYC, Intel Xeon).", "HSE06 band edges of the host in our DFT code, 2 runs (16 atoms): 17 to 40 s each on 16 vCPUs (AMD EPYC, Intel Xeon).", "HSE06 relaxation of the host's own cell in our DFT code (16 atoms): 37 s on 16 vCPUs (Intel Xeon).", "DD-RSH-CAM single point, with a search for lower states, in our DFT code (64 atoms): 259 s on 8 vCPUs (AMD EPYC).", "DD-RSH-CAM relaxation, with a search for lower states, in our DFT code, 3 runs (64 atoms): 169 to 1,419 s each on 8 vCPUs (AMD EPYC, Intel Xeon).", "DD-RSH-CAM band edges of the host in our DFT code (16 atoms): 20 s on 16 vCPUs (AMD EPYC).", "DD-RSH-CAM relaxation of the host's own cell in our DFT code (16 atoms): 61 s on 8 vCPUs (AMD EPYC).", "DD-RSH-CAM band edges of the host in our DFT code (16 atoms): 48 s on 8 vCPUs (AMD EPYC).", "HSE06 single point of a reference in our DFT code, 2 runs (2 to 4 atoms): 15 to 23 s each on 8 vCPUs (AMD EPYC).", "r²SCAN single point, with a search for lower states, in our DFT code, 2 runs (64 atoms): 52 to 64 s each on 8 vCPUs (AMD EPYC).", "r²SCAN single point of a reference in our DFT code, 2 runs (2 to 4 atoms): 4 s each on 8 vCPUs (AMD EPYC)."]}